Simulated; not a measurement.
{"formula": "Zn2Te3O8", "space_group": "C2/c", "property": "point defect", "of": {"defect": "Sb on Te's site", "site": ["Te", "8f", 0.1368, 0.2035, 0.0534]}, "method": {"name": "HSE06 supercell at one k-point, with the atoms held where r²SCAN left them after a search in PBEsol, and corrected for its size", "program": "VASP 6.6.1, with our DFT code for the band gap and the permittivities, and pydefect 0.10.1 for the correction", "known_error": "Twenty donors' levels were 0.13 eV from measured ones on average, but the eight deeper than 0.1 eV were 0.3 off and the worst 1.2; it binds localised holes less deeply than our study in r²SCAN, by up to 2 eV in the widest gaps."}, "notes": ["Charges from +1 to −1 were calculated, in a supercell of 78 atoms whose images lie 10.0 Å apart. There, at one mean-value k-point, away from Γ, VASP relaxed nine defect structures with PBEsol, and then, with r²SCAN, the best at each charge that the defect held. A relaxation stops, often at its first step in the second functional, once it is predicted to gain under 4 meV more in the first or 8 meV in the second, and that gain is counted. One that runs out of steps may have up to 50 meV left. The size correction (after Kumagai and Oba) uses a static permittivity of 10 to 29 by axis. Of two sites it is on the one that is lowest at a charge of −1, by 0.10 eV in PBEsol. Its other charges were started only there, and on another site its levels may differ.", "Only the nearest neighbours are listed, so longer bonds may be left out.", "The remaining notes are on the crystal's structure and ground state.", "The gap in r²SCAN is typically 20 to 30% too narrow, by our tests."], "caution": "Some of these results are doubtful; see the notes after them.", "values": {"host_band_gap_eV": 4.75, "stable_charges": [1, -1], "transition_levels": [{"charges": "+1/-1", "above_valence_band_eV": 1.63, "below_conduction_band_eV": 3.12}]}, "structure": {"cell": {"a": 12.696, "b": 5.192, "c": 11.833, "beta": 99.71}, "sites": [["Zn", "8f", 0.2275, 0.2197, 0.3427], ["Te", "4e", 0, 0.8664, 0.25], ["Te", "8f", 0.1368, 0.2035, 0.0534], ["O", "8f", 0.0815, 0.0908, 0.3545], ["O", "8f", 0.1133, 0.1037, 0.6411], ["O", "8f", 0.1971, 0.388, 0.1863], ["O", "8f", 0.2355, 0.5179, 0.4624]], "relaxed_in": "r²SCAN", "starting_structure": "a measured one from the Crystallography Open Database"}, "ground_state": {"method": "r²SCAN", "program": "our DFT code", "energy_above_hull_meV_per_atom": 0, "magnetic_order": "none"}, "notes_on_the_results": {"notes": ["VASP then ran HSE06 on four of the defect's structures and on the perfect cell, with the atoms held. Those are the states that were stable in r²SCAN or might become so, and the hybrid hasn't tested any other charge. The valence-band top is the perfect cell's highest level, moved by r²SCAN's step from its k-point to the true top, and the gap of 4.8 eV is HSE06's by our DFT code. These values leave out spin–orbit coupling, which narrows the ground state's gap by 0.03 eV.", "As the Fermi level rises through the gap, the defect's charge goes from +1 to −1. (+1/−1) lies 1.63 eV above the valence-band top and 3.12 eV below the conduction-band bottom. It takes more than one electron at once (negative U), and there the charge 0 lies 0.22 eV higher.", "Counting from the valence-band top, the study from r²SCAN's energies, in the same gap, has (+1/0) at 1.50 eV; (0/−1) at 1.58 eV. That study's energy at a charge of 0 isn't plain r²SCAN's, whose self-interaction tends to spread a carrier. The trapped hole's energy is taken from its orbital, as calculated in the same structure without that carrier.", "At a charge of −1, it has 4 O at 1.96 to 2.36 Å, where Te had 4 O at 1.89 to 2.30 Å. At a charge of +1, it has 5 O at 1.91 to 2.05 Å, where Te had 4 O at 1.89 to 2.30 Å, and lies 0.4 Å off the site.", "At a charge of −1, HSE06 leaves a force of 0.8 eV/Å, net of any in the perfect cell, on an atom, so that state might gain up to some tenths of an eV by relaxing. With self-interaction taken out, the study in r²SCAN traps a hole 1.58 eV from the valence-band top, at a charge of 0. Methods can differ by half an eV or more on such a carrier, even on one structure.", "HSE06 often makes so wide a gap too narrow, by a few tenths of an eV or, in the widest, by over 2 eV, so levels may lie further from one edge or both than is given, and one just inside the true gap may be missed."]}, "run_times": {"this_property": ["Our DFT code, r²SCAN single point (26 atoms, 24 k-points): 10 s on 4 vCPUs (AMD EPYC 9R45).", "Our DFT code, HSE06 single point with band energies (26 atoms, 16 k-points, bands at 4 k-points): 2.2 min on 16 vCPUs (AMD EPYC).", "Our DFT code, r²SCAN single point with band energies (26 atoms, 60 k-points, bands at 4 k-points): 21 s on 4 vCPUs (Intel Xeon 6975P-C).", "Our DFT code, r²SCAN DFPT Γ-point phonons, permittivity and Born charges with their ground state (26 atoms, 24 k-points, further k-points of its own for the field's response): 78 s on 16 vCPUs (Intel Xeon).", "pydefect, finite-size charge corrections, 17 runs: 2 to 6 s each on 4 vCPUs, summing to 56 s.", "Its runs, timed or not, include those on the perfect crystal, and the semilocal search for the defect's structures."]}}